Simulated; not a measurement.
{"formula": "Ir3Te2Se6", "space_group": "R-3", "property": "relaxed structure and formation energy", "method": {"name": "r²SCAN", "program": "our DFT code", "known_error": "On compounds other than oxides and halides in our tests, it missed measured formation enthalpies by 0.06 eV per atom and volumes by 1.6% on average. Its competing phases and elements may have used any of our builds. Put on one zero, their energies agreed within 0.13 meV per atom in nine of ten, but about one magnetic run in fifty ended in another state."}, "notes": ["A learned potential took the relaxation's first steps, and DFT finished it. No distortion of lower symmetry was looked for, except any that an order of spins or orbitals brings, so the crystal may be unstable against one.", "The values with spin–orbit coupling rest on a further run, with no atom moved. All the others leave it out. In our tests on six compounds, our DFT code and VASP differed by 0.01 eV per atom on average in the coupling's effect on the formation energy.", "The hull is built from a list of measured and predicted phases of these elements, in the same method. Most of those were relaxed by a learned potential and then loosely by DFT, which in a few left the potential's cell as it was.", "In our tests the cohesive energies of 22 transition metals missed by 0.4 eV per atom on average, and a compound carries its elements' errors in proportion.", "The states at the Fermi level are averaged over about 0.1 eV.", "The formation energy is relative to fcc Ir, trigonal Te and trigonal Se.", "Our list of phases has no other structure of this formula, so none was compared."], "values": {"formation_energy_eV_per_atom": -0.304, "energy_above_hull_meV_per_atom": 42, "cohesive_energy_eV_per_atom": 4.04, "band_gap_eV": 0.0, "states_at_fermi_level_per_eV_per_atom": 0.38, "unenhanced_sommerfeld_coefficient_mJ_per_K2_per_mol_of_atoms": 0.89, "density_g_per_cm3": 9.11, "volume_Å3_per_atom": 21.64, "magnetic_order": "none", "formation_energy_with_spin_orbit_eV_per_atom": -0.293, "band_gap_with_spin_orbit_eV": 0.0, "states_at_fermi_level_with_spin_orbit_per_eV_per_atom": 0.41, "dimensions_of_bonding": 3, "is_polar": false, "nearest_neighbours_Å": {"Ir–Se": 2.51, "Ir–Te": 2.61}, "neighbours": {"Ir": "4 Se (2 at 2.51 and 2 at 2.54 Å) and 2 Te at 2.61 Å [IrSe₄Te₂ octahedron, angles 83 to 97°]", "Te": "3 Ir at 2.61 Å and 1 Te at 2.77 Å", "Se": "2 Ir at 2.51 and 2.54 Å and 1 Se at 2.57 Å"}, "lowest_mixture_of_other_formulas": [{"formula": "Ir3Se8", "space_group": "R-3", "share_of_atoms": 0.667, "formation_energy_eV_per_atom": -0.354, "structure_is_from": "the Materials Project"}, {"formula": "IrTe3", "space_group": "P2_1/c", "share_of_atoms": 0.242, "formation_energy_eV_per_atom": -0.301, "structure_is_by_analogy": true}, {"formula": "IrSe2", "space_group": "Pnma", "share_of_atoms": 0.091, "formation_energy_eV_per_atom": -0.416, "structure_is_from": "the Materials Project"}], "energy_above_that_mixture_meV_per_atom": 42}, "structure": {"cell": {"a": 8.954, "c": 10.286}, "sites": [["Ir", "9d", 0.5, 0, 0.5], ["Te", "6c", 0, 0, 0.1347], ["Se", "18f", 0.0106, 0.2659, 0.3741]], "relaxed_in": "r²SCAN", "before_relaxation": {"source": "a calculated one, made by putting other elements into a structure from the Materials Project or the Crystallography Open Database and relaxing it with the learned potential PET-OMat", "space_group": "R-3", "cell": {"a": 9.037, "c": 10.371}, "sites": [["Ir", "9d", 0.5, 0, 0.5], ["Te", "6c", 0, 0, 0.1344], ["Se", "18f", 0.0102, 0.2661, 0.3729]]}}, "notes_on_the_results": {"notes": ["Through its 2 Te and 4 Se, Ir shares corners with 8 Ir (Ir–Se/Te–Ir 117 to 118°).", "No lower state came from starting with parallel or opposed spins."]}, "run_times": {"relaxation_and_ground_state": ["The learned potential PET-MAD, first guess at the structure, which DFT may not use (11 atoms): 11 s on 4 vCPUs (AMD EPYC).", "Our DFT code, r²SCAN single point, 7 runs: from 9 s (11 atoms, 54 k-points, spin-polarised) to 41 s (11 atoms, 128 k-points, spin-polarised, light settings) on 4 vCPUs, summing to 2.8 min.", "Our DFT code, r²SCAN single point, 3 runs (spin-polarised, light settings): from 8 s (11 atoms, 128 k-points) to 25 s (22 atoms, 64 k-points) on 16 vCPUs, summing to 57 s.", "Our DFT code, r²SCAN relaxation (11 atoms, 196 k-points, 6 steps): 29 s on 4 vCPUs (Intel Xeon 6975P-C).", "Our DFT code, r²SCAN single point with band energies (11 atoms, 196 k-points, bands at 178 k-points): 25 s on 16 vCPUs (AMD EPYC).", "Our DFT code, r²SCAN single point with density of states (11 atoms, 81 k-points, 648-point k-mesh for the density of states): 13 s on 4 vCPUs (AMD EPYC 9R45).", "Our DFT code, r²SCAN+SOC single point with density of states (11 atoms, 81 k-points, 648-point k-mesh for the density of states): 21 s on 16 vCPUs (AMD EPYC).", "Together these used 42 vCPU-minutes."]}}